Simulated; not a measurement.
{"formula": "Cs2KAl3F12", "space_group": "R-3m", "property": "shifts of the vibrations at Γ with pressure", "method": {"name": "harmonic modes at Γ, from force constants by perturbation theory in r²SCAN, in cells with 2% less and more volume, with the shape and atoms relaxed", "program": "The DFT code, with our own scripts for the modes and their slopes", "known_error": "In our tests on 14 insulators without moments, half of 62 measured slopes, all under 10 cm⁻¹ per GPa, were met within 0.4, and nine in ten within 1.1."}, "notes": ["A Grüneisen parameter is −d ln ν/d ln V, and a slope is that times the frequency over the bulk modulus, both at zero pressure and 0 K.", "Under 50 cm⁻¹ neither a Grüneisen parameter nor a slope counts as a value, since a small error in the forces can change them much.", "In our tests, two codes' Grüneisen parameters differed by up to 0.15 for lines above 170 cm⁻¹, and mostly by up to 0.4 for those from 90 to 150, and none under 90 was compared. For a line near 90 cm⁻¹ that pressure softens fast, they were −5.9 and −4.4.", "Polar modes are taken at their transverse frequencies.", "Wavevectors q are in the reciprocal axes of the conventional cell.", "The remaining notes are on the crystal's structure and ground state.", "The gap of a halide in r²SCAN is typically 25 to 35% too narrow, by our tests."], "caution": "Some of these results are doubtful; see the notes after them.", "values": {"highest_mode_slope_cm-1_per_GPa": 5.7, "highest_mode_gruneisen_parameter": 0.36, "least_gruneisen_parameter_of_modes_from_50_cm-1": 0.08, "modes": [{"frequency_cm-1": 36, "symmetry": "Eg", "allowed_in": "Raman", "gruneisen_parameter": null, "slope_cm-1_per_GPa": null, "kinetic_energy_and_motion": "Cs 57%, F 43%"}, {"frequency_cm-1": 55, "symmetry": "Eu", "allowed_in": "infrared", "gruneisen_parameter": 5.1, "slope_cm-1_per_GPa": 6.4, "kinetic_energy_and_motion": "Cs 55%, F 33%"}, {"frequency_cm-1": 70, "symmetry": "Eg", "allowed_in": "Raman", "gruneisen_parameter": 1.1, "slope_cm-1_per_GPa": 1.8, "kinetic_energy_and_motion": "F 57%, Cs 43%"}, {"frequency_cm-1": 73, "symmetry": "A1g", "allowed_in": "Raman", "gruneisen_parameter": 4.1, "slope_cm-1_per_GPa": 6.8, "kinetic_energy_and_motion": "Cs 99%"}, {"frequency_cm-1": 81, "symmetry": "A2u", "allowed_in": "infrared", "gruneisen_parameter": 3.9, "slope_cm-1_per_GPa": 7.2, "kinetic_energy_and_motion": "Cs 53%, F 22%, K 18%"}, {"frequency_cm-1": 117, "symmetry": "A1u", "allowed_in": "neither Raman nor infrared", "gruneisen_parameter": 0.5, "slope_cm-1_per_GPa": 1.4, "kinetic_energy_and_motion": "F 86%"}, {"frequency_cm-1": 129, "symmetry": "Eu", "allowed_in": "infrared", "gruneisen_parameter": 0.4, "slope_cm-1_per_GPa": 1.1, "kinetic_energy_and_motion": "K 64%, F 28%"}, {"frequency_cm-1": 131, "symmetry": "A2u", "allowed_in": "infrared", "gruneisen_parameter": 0.9, "slope_cm-1_per_GPa": 2.8, "kinetic_energy_and_motion": "K 60%, F 33%"}, {"frequency_cm-1": 136, "symmetry": "A1g", "allowed_in": "Raman", "gruneisen_parameter": 1.5, "slope_cm-1_per_GPa": 4.7, "kinetic_energy_and_motion": "F 99%"}, {"frequency_cm-1": 190, "symmetry": "Eu", "allowed_in": "infrared", "gruneisen_parameter": 0.81, "slope_cm-1_per_GPa": 3.5, "kinetic_energy_and_motion": "F 82%, Al 18%"}, {"frequency_cm-1": 204, "symmetry": "A2g", "allowed_in": "neither Raman nor infrared", "gruneisen_parameter": 0.08, "slope_cm-1_per_GPa": 0.3, "kinetic_energy_and_motion": "F 100%"}, {"frequency_cm-1": 217, "symmetry": "Eg", "allowed_in": "Raman", "gruneisen_parameter": 0.5, "slope_cm-1_per_GPa": 2.5, "kinetic_energy_and_motion": "F 100%"}, {"frequency_cm-1": 220, "symmetry": "Eu", "allowed_in": "infrared", "gruneisen_parameter": 0.97, "slope_cm-1_per_GPa": 4.8, "kinetic_energy_and_motion": "F 68%, K 24%"}, {"frequency_cm-1": 233, "symmetry": "Eu", "allowed_in": "infrared", "gruneisen_parameter": 0.5, "slope_cm-1_per_GPa": 2.7, "kinetic_energy_and_motion": "F 89%"}, {"frequency_cm-1": 243, "symmetry": "A2u", "allowed_in": "infrared", "gruneisen_parameter": 0.91, "slope_cm-1_per_GPa": 5.0, "kinetic_energy_and_motion": "F 84%"}, {"frequency_cm-1": 244, "symmetry": "Eg", "allowed_in": "Raman", "gruneisen_parameter": 0.65, "slope_cm-1_per_GPa": 3.6, "kinetic_energy_and_motion": "F 100%"}, {"frequency_cm-1": 311, "symmetry": "A1u", "allowed_in": "neither Raman nor infrared", "gruneisen_parameter": 0.37, "slope_cm-1_per_GPa": 2.6, "kinetic_energy_and_motion": "Al 70%, F 30%"}, {"frequency_cm-1": 322, "symmetry": "Eu", "allowed_in": "infrared", "gruneisen_parameter": 0.43, "slope_cm-1_per_GPa": 3.2, "kinetic_energy_and_motion": "F 54%, Al 45%"}, {"frequency_cm-1": 332, "symmetry": "A2u", "allowed_in": "infrared", "gruneisen_parameter": 0.6, "slope_cm-1_per_GPa": 4.5, "kinetic_energy_and_motion": "F 94%"}, {"frequency_cm-1": 336, "symmetry": "Eu", "allowed_in": "infrared", "gruneisen_parameter": 0.32, "slope_cm-1_per_GPa": 2.5, "kinetic_energy_and_motion": "F 76%, Al 22%"}, {"frequency_cm-1": 351, "symmetry": "Eg", "allowed_in": "Raman", "gruneisen_parameter": 0.41, "slope_cm-1_per_GPa": 3.3, "kinetic_energy_and_motion": "F 100%"}, {"frequency_cm-1": 360, "symmetry": "A1g", "allowed_in": "Raman", "gruneisen_parameter": 0.4, "slope_cm-1_per_GPa": 3.3, "kinetic_energy_and_motion": "F 100%"}, {"frequency_cm-1": 370, "symmetry": "A1g", "allowed_in": "Raman", "gruneisen_parameter": 0.56, "slope_cm-1_per_GPa": 4.7, "kinetic_energy_and_motion": "F 100%"}, {"frequency_cm-1": 410, "symmetry": "A2u", "allowed_in": "infrared", "gruneisen_parameter": 0.31, "slope_cm-1_per_GPa": 2.9, "kinetic_energy_and_motion": "F 84%"}, {"frequency_cm-1": 430, "symmetry": "A2g", "allowed_in": "neither Raman nor infrared", "gruneisen_parameter": 1.25, "slope_cm-1_per_GPa": 12.3, "kinetic_energy_and_motion": "F 100%; stretches Al–F"}, {"frequency_cm-1": 440, "symmetry": "Eg", "allowed_in": "Raman", "gruneisen_parameter": 0.8, "slope_cm-1_per_GPa": 8.0, "kinetic_energy_and_motion": "F 100%; stretches Al–F"}, {"frequency_cm-1": 529, "symmetry": "A1g", "allowed_in": "Raman", "gruneisen_parameter": 0.46, "slope_cm-1_per_GPa": 5.5, "kinetic_energy_and_motion": "F 100%; stretches Al–F"}, {"frequency_cm-1": 539, "symmetry": "Eu", "allowed_in": "infrared", "gruneisen_parameter": 0.9, "slope_cm-1_per_GPa": 11.0, "kinetic_energy_and_motion": "Al 62%, F 38%; stretches Al–F"}, {"frequency_cm-1": 555, "symmetry": "A2u", "allowed_in": "infrared", "gruneisen_parameter": 0.5, "slope_cm-1_per_GPa": 6.3, "kinetic_energy_and_motion": "Al 93%; stretches Al–F"}, {"frequency_cm-1": 568, "symmetry": "Eu", "allowed_in": "infrared", "gruneisen_parameter": 0.79, "slope_cm-1_per_GPa": 10.2, "kinetic_energy_and_motion": "F 54%, Al 46%; stretches Al–F"}, {"frequency_cm-1": 585, "symmetry": "A1u", "allowed_in": "neither Raman nor infrared", "gruneisen_parameter": 1.14, "slope_cm-1_per_GPa": 15.2, "kinetic_energy_and_motion": "F 84%, Al 16%; stretches Al–F"}, {"frequency_cm-1": 613, "symmetry": "Eg", "allowed_in": "Raman", "gruneisen_parameter": 0.62, "slope_cm-1_per_GPa": 8.8, "kinetic_energy_and_motion": "F 100%; stretches Al–F"}, {"frequency_cm-1": 693, "symmetry": "Eu", "allowed_in": "infrared", "gruneisen_parameter": 0.39, "slope_cm-1_per_GPa": 6.1, "kinetic_energy_and_motion": "Al 59%, F 41%; stretches Al–F"}, {"frequency_cm-1": 700, "symmetry": "A2u", "allowed_in": "infrared", "gruneisen_parameter": 0.36, "slope_cm-1_per_GPa": 5.7, "kinetic_energy_and_motion": "Al 62%, F 38%; stretches Al–F"}], "bulk_modulus_GPa": 44, "percent_change_of_axes_for_1_percent_of_volume": {"a": 0.21, "c": 0.58}}, "structure": {"cell": {"a": 7.07, "c": 18.76}, "sites": [["Cs", "6c", 0, 0, 0.3829], ["K", "3a", 0, 0, 0], ["Al", "9d", 0.5, 0, 0.5], ["F", "18h", 0.1244, 0.8756, 0.1597], ["F", "18h", 0.1541, 0.8459, 0.7402]], "relaxed_in": "r²SCAN", "starting_structure": "a calculated one from the Materials Cloud three-dimensional crystals database, as copied in the data set Massive Atomic Diversity"}, "ground_state": {"method": "r²SCAN", "program": "dft", "energy_above_hull_meV_per_atom": 0, "magnetic_order": "none"}, "notes_on_the_results": {"notes": ["Its harmonic spectrum, by frozen waves, has a mode of 27i cm⁻¹ at q = (0, 0, 3/2), so the crystal may distort at 0 K, and all of this is for the undistorted structure."]}, "run_times": {"this_property": ["r²SCAN relaxation in a fixed cell, 5 runs (18 atoms, 162 k-points): from 7 s (1 step) to 15 s (4 steps) on 16 vCPUs (AMD EPYC), summing to 56 s.", "r²SCAN DFPT Γ-point phonons with their ground state, 3 runs (18 atoms, 50 k-points): 22 to 37 s each on 16 vCPUs (Intel Xeon), summing to 82 s.", "Together these used 37 vCPU-minutes."]}}